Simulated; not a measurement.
{"formula": "CdCr2S4", "space_group": "Fd-3m", "property": "sound speeds, the Debye temperature, and rough estimates of the thermal conductivity", "method": {"name": "Christoffel's equation for sound, starting from the crystal as relaxed in OFR2", "program": "VASP 6.6.1", "run_in": "OFR2", "by_quantity": ["Debye temperature, longitudinal speed of sound, transverse speed of sound: OFR2, from the elastic constants"], "in_general": "The elastic constants, from strained cells in the ground state's own method, give the speeds and the Debye temperature. Cahill's model gives the conductivity of a glass, and Slack's formula a rough one for the crystal, with no scattering calculated and the anharmonicity guessed from Poisson's ratio. In our test on 51 measured crystals, with r²SCAN's elastic constants, Slack's was typically off by a factor of 2.6, either way. The ground state's own program gives the stresses. Our own scripts fit the elastic constants to them, and apply the published formulas."}, "structure": {"origin_choice": 2, "cell": {"a": 10.206}, "sites": [["Cd", "8a", 0.125, 0.125, 0.125], ["Cr", "16d", 0.5, 0.5, 0.5], ["S", "32e", 0.2654, 0.2654, 0.2654]], "relaxed_in": "OFR2", "starting_structure": "a measured one from the Crystallography Open Database"}, "values": {"longitudinal_sound_speed_of_a_polycrystal_in_km/s": 5.6, "shear_sound_speed_of_a_polycrystal_in_km/s": 2.75, "Debye_mean_of_the_sound_speeds_in_km/s": 3.06, "highest_sound_speed_in_any_direction_in_km/s": 5.9, "lowest_sound_speed_in_any_direction_in_km/s": 2.21, "acoustic_impedance_of_a_polycrystal_in_MRayl": 24.1, "Debye_temperature_from_the_elastic_constants_in_K": 341, "least_lattice_thermal_conductivity_at_300_K_by_Cahill's_model_in_W/(m_K)": 0.78, "lattice_thermal_conductivity_at_300_K_by_Slack's_formula_in_W/(m_K)": 2.1}, "notes_on_the_results": {"notes": ["Sound, from the elastic constants by VASP's OFR2: in a polycrystal 5.60 km/s lengthwise and 2.75 in shear, from a bulk modulus of 91.8 GPa, a shear modulus of 32.5 GPa and a density of 4.31 g/cm³. Its acoustic impedance is 24.1 MRayl.", "The three waves' speeds in km/s are 5.27, 3.18 and 3.18 along a. Over all directions they range from 2.21 to 5.90.", "Debye temperature: 341 K, from a mean speed of 3.06 km/s, which is over the single crystal's directions and weights the slowest waves most.", "Cahill's model gives 0.78 W/(m K) at 300 K for the conductivity that its lattice would have as a glass, which is roughly the least that it could have.", "Slack's formula gives 2.1 W/(m K) at 300 K, for 14 atoms in the primitive cell and a Grüneisen parameter of 2.07, which is only guessed from Poisson's ratio, 0.34. No scattering of phonons was calculated."]}, "run_times": {"this_calculation": ["The learned potential PET-OMat, finite-difference Hessian to precondition DFT's relaxation, 3 runs (14 atoms): 11 s each on 4 vCPUs (AMD EPYC), summing to 33 s.", "VASP, OFR2 relaxation in a fixed cell for the elastic constants, 2 runs (14 atoms, 6×6×6 k-mesh, spin-polarised, 3 steps): 31 to 58 min each on 32 vCPUs.", "VASP, OFR2 relaxation in a fixed cell for the elastic constants (14 atoms, 6×6×6 k-mesh, spin-polarised, 2 steps): 23 min on 16 vCPUs (Intel Xeon).", "Together these used 54 vCPU-hours."]}}